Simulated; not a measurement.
{"formula": "ScHf2Ni9", "space_group": "P4/mmm", "property": "Bader charges", "method": {"name": "r²SCAN, with Bader's analysis of the density", "program": "our DFT code", "known_error": "In our tests on over 100 crystals, our DFT code's and VASP's mean charges of an element differed by 0.01 e in the median, and by about 0.3 e at most, in perchlorates, where our DFT code's match a calculation with all the electrons."}, "notes": ["A Bader charge is not an oxidation state: in a salt it's usually smaller, and in an alloy it also counts how the atoms share the space.", "Our own script averages the atoms' charges, and gives any maximum of the density on a bond between two like atoms of a non-metal or metalloid to those atoms.", "Electrons between the atoms, as in an electride, count as an atom's unless the density has a maximum there.", "The values leave out spin–orbit coupling."], "caution": "The crystal's structure or ground state is in some doubt; see the notes after the results.", "values": {"mean_charges_e": {"Sc": 1.51, "Hf": 1.59, "Ni": -0.52}, "mean_basin_volumes_Å3": {"Sc": 9.3, "Hf": 11.9, "Ni": 13.0}}, "structure": {"cell": {"a": 3.683, "c": 11.056}, "sites": [["Sc", "1a", 0, 0, 0], ["Hf", "2g", 0, 0, 0.3314], ["Ni", "1c", 0.5, 0.5, 0], ["Ni", "2e", 0, 0.5, 0.5], ["Ni", "2h", 0.5, 0.5, 0.3343], ["Ni", "4i", 0, 0.5, 0.1668]], "relaxed_in": "r²SCAN", "starting_structure": "a calculated one from the Alexandria database"}, "ground_state": {"method": "r²SCAN", "program": "our DFT code", "energy_above_hull_meV_per_atom": 16, "magnetic_order": "ferromagnetic", "kind_of_order_is_decided_in_this_method": false}, "notes_on_the_results": {"notes": ["The remaining notes are on the crystal's structure and ground state.", "Another structure of this formula, one built by analogy in space group R-3m, lies 6 meV per atom below the crystal.", "The magnetic order is undecided, since no order with opposed spins was tried. DFT often gives a metal weak moments that the real one lacks, so this one's may not be real."]}, "run_times": {"this_property": ["Our DFT code, r²SCAN single point with Bader charges (12 atoms, 588 k-points, spin-polarised): 74 s on 16 vCPUs (AMD EPYC)."]}}